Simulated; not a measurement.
{"formula": "SrV3O8", "space_group": "C2/m", "property": "electric field gradients and quadrupole couplings", "method": {"name": "r²SCAN+U (U = 1 eV on V)", "program": "dft", "known_error": "In our tests on 74 crystals, none a known magnet or with a U, 83 quadrupole couplings lay typically 10% from the measured ones, but small ones can be far off, and in four salts with nearly degenerate d orbitals Fe's Mössbauer splittings were mostly 1.6 to 3 times too large."}, "notes": ["The gradients are for atoms at rest. Vzz is the tensor's principal value of largest size. A coupling is the size of eQVzz/h, for the isotope's tabulated quadrupole moment Q (Stone, IAEA, INDC(NDS)-0833, 2021). A site's number counts its element's sites in the structure's order.", "The gradients are those of the magnetic state, whose order, uneven filling of the orbitals or slight distortion can give a site a gradient or an asymmetry that the structure's symmetry forbids. Where it makes a site's atoms differ, the largest is given. An NQR line leaves out the hyperfine field of that order, which would split it.", "The remaining notes are on the crystal's structure and ground state.", "r²SCAN+U can choose the wrong magnetic order, or give one to a crystal that really has none.", "A U can give moments to a compound with one d electron that really has none, as it does the metal SrVO₃, and VO₂, whose ions really pair."], "caution": "The crystal's structure or ground state is in some doubt; see the notes after the results.", "structure": {"cell": {"a": 8.429, "b": 5.587, "c": 7.197, "beta": 93.03}, "sites": [["Sr", "2a", 0, 0, 0], ["V", "2c", 0, 0, 0.5], ["V", "4i", 0.3689, 0, 0.7169], ["O", "4i", 0.2158, 0, 0.5473], ["O", "4i", 0.3, 0, 0.927], ["O", "8j", -0.0198, 0.2412, 0.697]], "relaxed_in": "r²SCAN+U (U = 1 eV on V)", "starting_structure": "a calculated one from the Open Quantum Materials Database"}, "values": {"sites": {"Sr": {"Vzz_1e21_V_per_m2": -8.73, "asymmetry": 0.46, "isotope": "87Sr", "quadrupole_coupling_size_MHz": 64.4, "highest_NQR_line_MHz": 10.5}, "V1": {"Vzz_1e21_V_per_m2": 3.86, "asymmetry": 0.51, "Vzz_axis": "at 24° to its shortest bond (to O)", "isotope": "51V", "quadrupole_coupling_size_MHz": 4.85, "highest_NQR_line_MHz": 1.01}, "V2": {"Vzz_1e21_V_per_m2": 1.74, "asymmetry": 0.3, "Vzz_axis": "at 85° to its shortest bond (to O)", "isotope": "51V", "quadrupole_coupling_size_MHz": 2.18, "highest_NQR_line_MHz": 0.464}, "O1": {"Vzz_1e21_V_per_m2": 2.89, "asymmetry": 0.32, "isotope": "17O", "quadrupole_coupling_size_MHz": 1.79, "highest_NQR_line_MHz": 0.526}, "O2": {"Vzz_1e21_V_per_m2": -0.98, "asymmetry": 0.51, "isotope": "17O", "quadrupole_coupling_size_MHz": 0.609, "highest_NQR_line_MHz": 0.175}, "O3": {"Vzz_1e21_V_per_m2": 4.17, "asymmetry": 0.47, "isotope": "17O", "quadrupole_coupling_size_MHz": 2.58, "highest_NQR_line_MHz": 0.745}}}, "ground_state": {"method": "r²SCAN+U", "program": "dft", "energy_above_hull_meV_per_atom": 10, "magnetic_order": "ferromagnetic", "kind_of_order_is_decided_in_this_method": false}, "notes_on_the_results": {"notes": ["By Löwdin's projections, V1's d orbitals hold 3.09 electrons, and dxy + dx²−y² − (dxz + dyz)/2 − dz² is +0.51, with z along the axis of Vzz; V2's d orbitals hold 3.23 electrons, and dxy + dx²−y² − (dxz + dyz)/2 − dz² is +0.11, with z along the axis of Vzz. These counts move charge from anions to cations, so they compare only between sites with like neighbours, and to about 0.03 electron. A positive imbalance makes Vzz more positive, but uneven p orbitals, which aren't counted, often outweigh it.", "The remaining notes are on the crystal's structure and ground state.", "The magnetic order is undecided, since the lowest states are too close to rank with confidence.", "The gap depends on the order: in r²SCAN+U and on the same k-points, another state, with opposed spins and no net moment, has a gap that is 0.17 eV wider.", "The electrons with a U may settle in several states, and this is the lowest that a search found in this cell."]}, "run_times": {"this_property": ["r²SCAN+U single point with electric field gradients (12 atoms, 240 k-points, spin-polarised): 15 s on 16 vCPUs (AMD EPYC).", "r²SCAN+U single point (12 atoms, 240 k-points, spin-polarised): 10 s on 16 vCPUs (AMD EPYC).", "Together these used 6.7 vCPU-minutes."]}}